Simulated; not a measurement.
{"formula": "C10H10N2O8", "space_group": "P-1", "property": "refractive index and optical absorption", "method": {"name": "r²SCAN+rVV10 by independent particles, moved to HSE06's gap, without excitons, local fields, phonons or spin–orbit coupling", "program": "dft", "known_error": "In our tests on three crystals of molecules or rare-gas atoms the refractive index was 6 to 9% too high, partly because their relaxed cells are denser than the measured ones."}, "notes": ["Local fields, which are strong in a molecule or a molecular ion, would lower the index most along its bonds, and can halve the birefringence, though they hardly changed a carbonate's.", "The onsets rest on HSE06's gap, which is too narrow in such crystals, and leave out excitons, which lower a real edge and so take back much of that error, or reverse it. In our two tests, that gap lay 0.3 and 0.4 eV above the measured edge of absorption.", "Coordinates of k are in the reciprocal axes of the conventional cell.", "The remaining notes are on the crystal's structure and ground state.", "In a crystal of molecules, the gap in r²SCAN+rVV10 was typically 35 to 45% narrower than by G₀W₀ in our tests."], "structure": {"cell": {"a": 6.203, "b": 9.399, "c": 9.627, "alpha": 82.76, "beta": 87.32, "gamma": 71.97}, "sites": [["C", "2i", 0.0298, 0.2526, 0.485], ["C", "2i", 0.0483, 0.7359, 0.7994], ["C", "2i", 0.0749, 0.7322, 0.9538], ["C", "2i", 0.0821, 0.2457, 0.6318], ["C", "2i", 0.0972, 0.3358, 0.2419], ["C", "2i", 0.1233, 0.8149, 0.5579], ["C", "2i", 0.1373, 0.3297, 0.3843], ["C", "2i", 0.1634, 0.8089, 0.6993], ["C", "2i", 0.2925, 0.3996, 0.4316], ["C", "2i", 0.3296, 0.8755, 0.7501], ["H", "2i", 0.0474, 0.1607, 0.8907], ["H", "2i", 0.1819, 0.395, 0.1653], ["H", "2i", 0.2106, 0.872, 0.481], ["H", "2i", 0.2326, 0.8896, 0.2409], ["H", "2i", 0.2693, 0.3232, 0.7629], ["H", "2i", 0.3051, 0.9943, 0.1227], ["H", "2i", 0.3126, 0.4538, 0.9457], ["H", "2i", 0.4933, 0.5202, 0.3757], ["H", "2i", 0.4737, 0.2884, 0.956], ["H", "2i", 0.5278, 0.9907, 0.6986], ["O", "2i", 0.001, 0.1749, 0.7291], ["O", "2i", 0.06, 0.1476, 0.9964], ["O", "2i", 0.1972, 0.6228, 0.0247], ["O", "2i", 0.3336, 0.355, 0.9153], ["O", "2i", 0.3567, 0.9299, 0.2093], ["O", "2i", 0.3704, 0.865, 0.8746], ["O", "2i", 0.3914, 0.4708, 0.3347], ["O", "2i", 0.4289, 0.9429, 0.6504], ["N", "2i", 0.2269, 0.3191, 0.6595], ["N", "2i", 0.3346, 0.3938, 0.5639]], "relaxed_in": "r²SCAN+rVV10", "starting_structure": "a measured one from the Crystallography Open Database"}, "values": {"refractive_index_at_long_wavelengths": 1.8, "electronic_permittivity": 3.23, "refractive_index_at_589_nm": 1.86, "refractive_index_at_589_nm_by_polarisation": {"at 51° from b": 1.53, "at 46° from b": 1.94, "at 28° from c": 2.06}, "birefringence_at_long_wavelengths": 0.444, "birefringence_at_589_nm": 0.531, "abbe_number": 15, "onset_of_direct_absorption_at_1_per_μm_eV": 3.56, "onset_above_band_gap_eV": 0.07, "onset_of_direct_absorption_at_10_per_μm_eV": 3.72, "direct_absorption_at_589_nm_per_μm": 0, "efficiency_of_an_ideal_solar_cell_0.5_μm_thick_by_direct_absorption_percent": 1.0}, "ground_state": {"method": "r²SCAN+rVV10", "program": "dft", "energy_above_hull_meV_per_atom": 169, "magnetic_order": "none"}, "notes_on_the_results": {"notes": ["Every transition is moved up by 0.86 eV, which makes the least direct gap 3.52 eV, as in HSE06. The band gap in HSE06 is 3.50 eV, and without phonons nothing is absorbed between the two.", "The transition across r²SCAN+rVV10's least direct gap, at the zone-boundary point k = (0.5, 0.5, 0.5), is forbidden or nearly so: its Kane energy 2|p|²/m is under 0.01 eV. The first transition at that point whose mean Kane energy is 1 eV or more lies 1.72 eV higher.", "Some polarisation reaches 1 per μm at 3.54 eV, and at 3.76 eV all of them do, a spread of 0.23 eV. The first polarisation lies at 27° from b and the last at 49° from b, 65° apart.", "Up to 11 eV, the mean ε₂, smoothed by 0.1 eV, has peaks of 3.0 at 3.9 eV, 4.0 at 5.2 eV, 1.5 at 6.7 eV and 2.2 at 8.2 eV."]}, "run_times": {"this_property": ["HSE06 single point with band energies (60 atoms, 24 k-points, bands at 7 k-points): 41 s on 32 vCPUs (Intel Xeon).", "r²SCAN+rVV10 single point with independent-particle optics (60 atoms, 40 k-points, 243 bands, k·p interpolation between the k-points): 80 s on 16 vCPUs (Intel Xeon).", "r²SCAN+rVV10 single point with independent-particle optics (60 atoms, 40 k-points, 1 k-point for the optics, 82 empty bands): 32 s on 16 vCPUs (Intel Xeon).", "Together these used 52 vCPU-minutes."]}}